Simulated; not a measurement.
{"formula": "Li5PuSe4", "space_group": "Immm", "property": "orbital make-up of the electronic states", "method": {"name": "r²SCAN, with Löwdin's projections of the states", "program": "our DFT code", "known_error": "In our tests on 61 crystals, our DFT code and VASP agreed within 0.05 eV on a centre and 1 point on a share nine times in ten, but another choice of orbitals often changes a share by 10 to 60% of itself, and typically moves a centre by 0.1 eV, or by 0.3 for an early metal's d and 0.7 for a metal's p."}, "notes": ["Our DFT code projects the states on free atoms' orbitals, made orthogonal by Löwdin's method, and our own script averages over energy, so counts and shares are approximate.", "A shell's centre is the mean energy of the middle 80% of its filled states, over all its element's atoms, and its marks are the means around their 10% and 90% points. Its count includes its share of the bonds, so a formally empty shell has one too.", "Energies are from the valence-band top, and states are counted down to −12 eV, or −17 for Pu 6d and Se 4p. A shell may have gaps between its marks, so its centre is a mean and needn't be a level. Weight in a distant band can pull a mark far out, and the centre too.", "In reality the 5f states of Pu are much changed by spin–orbit coupling and by correlation, which are left out, so their figures are only a rough guide.", "The shares of the highest filled and the lowest empty state are means over any states that are degenerate with them. Those within 0.3 eV can differ, since a flatter band nearby can outweigh that state.", "The rest of the states lies in shells that aren't named, such as most elements' outer s, or in no orbital, as between the atoms. Most metals' empty p shells aren't projected on, so their neighbours' counts and shares take in part of that weight.", "The d shell of Pu is wide enough to take in part of the neighbours' states, so its weight in the filled states can be too high.", "These states are calculated without spin–orbit coupling, which would split Se 4p.", "The remaining notes are on the crystal's structure and ground state.", "A partly filled 5f shell has several states in r²SCAN, and a calculation can end in one that is up to 0.1 eV per atom above the lowest, with another gap and another ranking of the magnetic orders.", "r²SCAN puts the filled 5f levels of plutonium too high and the empty ones too low, so the real gap may be much wider than r²SCAN's.", "With spin–orbit coupling a gap in r²SCAN is usually too narrow, so it needn't be nearer the real one than the gap without.", "r²SCAN can choose the wrong magnetic order, or give one to a crystal that really has none."], "caution": "The crystal's structure or ground state is in some doubt; see the notes after the results.", "values": {"filled_shells": {"Pu 6d": {"electrons_per_atom": 2.2, "centre_eV": null, "lower_mark_eV": null, "upper_mark_eV": -1.9}, "Pu 5f": {"electrons_per_atom": 5.3, "centre_eV": -0.5, "lower_mark_eV": -1.9, "upper_mark_eV": 0.0}, "Se 4p": {"electrons_per_atom": 5.0, "centre_eV": -2.46, "lower_mark_eV": -3.6, "upper_mark_eV": -1.4}}, "shares_within_0.3_eV_of_the_valence_band_top_percent": {"Pu 5f": 90, "Se 4p": 9, "Pu 6d": 1, "the rest": 1}, "shares_within_0.3_eV_of_the_conduction_band_bottom_percent": {"Pu 5f": 88, "Se 4p": 9, "Pu 6d": 1, "the rest": 2}, "shares_of_the_highest_filled_state_percent": {"Pu 5f": 99, "Se 4p": 1}, "shares_of_the_lowest_empty_state_percent": {"Pu 5f": 94, "Se 4p": 4, "the rest": 2}}, "structure": {"cell": {"a": 4.162, "b": 7.476, "c": 14.02}, "sites": [["Li", "2a", 0, 0, 0], ["Li", "8l", 0, 0.2078, 0.3201], ["Pu", "2d", 0.5, 0, 0.5], ["Se", "4h", 0, 0.2675, 0.5], ["Se", "4j", 0.5, 0, 0.2872]], "relaxed_in": "r²SCAN", "starting_structure": "a calculated one from the Alexandria database"}, "ground_state": {"method": "r²SCAN", "program": "our DFT code", "energy_above_hull_meV_per_atom": 39, "magnetic_order": "antiferromagnetic"}, "notes_on_the_results": {"notes": ["Part of Pu 6d lies far down, among the s bands, which pull its lower mark down to −12.6 eV, and can pull its centre too, which comes out at −4.40 eV, so neither is given as a value.", "The remaining notes are on the crystal's structure and ground state.", "The ground state's moments on plutonium are the spins alone, without the orbital moments that spin–orbit coupling brings. The real moments on plutonium, and their order, may be quite different, or they may vanish."]}, "run_times": {"this_property": ["Our DFT code, r²SCAN single point with density of states (20 atoms, 4×4×4 k-mesh, 648-point k-mesh for the density of states, spin-polarised): 1.9 min on 16 vCPUs (Intel Xeon)."]}}